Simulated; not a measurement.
{"material": "amorphous Al₅₄Hf₂₆Si₁₂Y₈ oxide", "nominal_atomic_percent": {"Al": 20.07, "Hf": 9.67, "O": 62.83, "Si": 4.46, "Y": 2.97}, "how_its_cells_were_made": "The learned potential PET-MAD-S 1.6 cooled 6 melts of about 100 atoms (starting temperature 3700 to 4500 K) at 81 to 99 K/ps, with its pressure corrected to DFT's, to 45% of their starting temperature, and then to 300 K in a few ps. VASP, in r²SCAN+rVV10 without spin, then relaxed each glass's atoms and volume at 0 K. Springs kept the hot anions from pairing. So fast a quench leaves more disorder than a real glass has, and the composition may really crystallise or unmix.", "cell": "Number 1 of 6. One cell's values scatter about the glass's.", "atoms_in_the_cell": {"Al": 21, "Hf": 10, "O": 64, "Si": 4, "Y": 3}, "structure": {"method": "A learned potential's quench, last relaxed in r²SCAN+rVV10 by our DFT code.", "cubic_cell_side_angstrom": 10.544, "positions_angstrom": {"Al": [[2.87, 6.88, 1.81], [3.88, 5.72, 10.04], [0.82, 1.73, 2.85], [4.86, 3.74, 6.62], [3.47, 2.1, 9.28], [4.62, 0.8, 7.38], [1.94, 9.6, 2.49], [9.36, 3.88, 4.62], [7.61, 9.37, 0.9], [5.0, 9.12, 2.27], [9.81, 5.94, 9.35], [10.23, 10.07, 0.47], [0.63, 9.61, 5.01], [5.77, 1.14, 0.1], [5.38, 6.77, 7.67], [1.86, 4.22, 5.51], [7.58, 3.74, 6.62], [5.68, 7.84, 10.32], [6.14, 8.62, 5.26], [10.36, 7.32, 1.49], [9.13, 1.02, 6.3]], "Hf": [[3.87, 3.48, 1.71], [0.74, 6.75, 4.39], [5.95, 1.22, 4.45], [8.6, 1.86, 9.35], [6.92, 9.61, 8.12], [4.22, 6.09, 4.27], [8.15, 3.09, 1.97], [0.83, 4.03, 0.47], [0.22, 9.02, 7.86], [6.78, 4.59, 9.76]], "O": [[7.92, 0.51, 4.98], [8.16, 5.89, 8.91], [8.12, 0.79, 7.72], [5.63, 6.28, 9.44], [0.0, 8.07, 5.81], [9.02, 2.72, 5.94], [0.73, 0.25, 1.68], [10.02, 10.09, 3.86], [10.37, 1.93, 8.42], [3.23, 0.51, 8.52], [7.87, 9.95, 2.52], [4.77, 4.25, 10.5], [7.0, 2.46, 0.15], [1.99, 0.5, 3.77], [2.3, 5.98, 3.34], [2.2, 8.33, 7.72], [1.95, 2.95, 9.57], [3.42, 9.75, 1.56], [6.75, 2.02, 2.87], [5.72, 10.19, 6.45], [4.4, 2.63, 7.89], [4.13, 7.08, 6.37], [1.71, 8.62, 4.03], [0.16, 0.08, 6.39], [1.61, 3.36, 6.98], [1.83, 6.08, 6.11], [7.68, 3.38, 8.36], [1.83, 2.89, 1.82], [6.33, 7.87, 1.52], [6.21, 2.81, 5.83], [3.93, 1.23, 5.66], [3.16, 5.92, 8.45], [1.87, 2.77, 4.43], [3.87, 7.33, 0.31], [7.92, 8.5, 4.75], [9.84, 2.57, 3.2], [4.18, 1.86, 0.35], [0.31, 4.78, 4.74], [4.83, 4.83, 2.83], [4.91, 8.54, 8.79], [2.62, 5.21, 0.82], [3.7, 4.39, 5.46], [8.67, 0.26, 0.05], [9.75, 6.85, 3.06], [5.88, 5.02, 7.26], [9.36, 8.56, 0.87], [1.45, 7.97, 1.53], [5.84, 0.67, 8.93], [7.2, 8.64, 9.85], [7.52, 4.9, 1.02], [10.38, 5.87, 0.5], [5.99, 6.94, 4.49], [10.46, 7.08, 8.27], [8.15, 4.42, 3.43], [0.18, 4.46, 9.0], [8.41, 5.08, 5.84], [6.6, 7.83, 6.93], [4.18, 2.03, 3.31], [5.5, 9.75, 3.92], [9.68, 2.95, 0.46], [4.06, 7.64, 2.9], [0.75, 9.71, 9.66], [5.9, 10.2, 0.98], [8.81, 9.0, 7.72]], "Si": [[8.45, 9.84, 3.97], [2.72, 6.88, 7.21], [0.85, 3.14, 8.31], [3.02, 1.64, 4.4]], "Y": [[7.43, 6.39, 2.9], [8.64, 7.0, 6.76], [3.02, 9.29, 9.81]]}}, "density": {"method": "The volume that VASP's r²SCAN+rVV10 gave after the learned potential's quench.", "known_error": "It was 4% from the measured density (root mean square) in 45 oxide glasses and dense films.", "g_per_cm3": 5.32}, "thermal_conductivity": {"method": "Calculated by the harmonic theory of Allen and Feldman, in r²SCAN+rVV10 without spin, by our plane-wave PAW DFT code. That relaxed the cell's atoms again at its volume, to 0.003 eV/Å, and found its force constants by perturbation theory, at 500 eV and Γ. They were interpolated to 4×4×4 wavevectors, with the long-ranged forces of the Born charges. A mode's diffusivity sums its couplings to the others by the heat flux, and we gave that sum's delta function a Gaussian's standard deviation of 1.3 meV, which is four spacings of the lower half of the modes. The modes have Bose–Einstein statistics, and the structure is frozen at every temperature. Anharmonicity, the long free paths of sound waves, any electrons' heat and a film's interfaces are left out.", "known_error": "It usually reads low, and it failed its check on films. For about 55 bulk oxide glasses at room temperature, it gave a median 0.8 of the measured value, and 0.65 to 1.1 for eight in ten. About a quarter of those were measured as diffusivities, which we multiplied by our own heat capacities. For 19 oxide and nitride films the median was 0.8 too, but that range was 0.5 to 1.6, and it predicted the changes between one laboratory's films no better than assuming none. In–Zn and In–Ga–Zn oxides read 0.45 to 0.75, and no oxide of Hf or Zr could be checked. Other temperatures are nearly unchecked, and the cold values can be much lower still, as Si₃N₄'s was at 100 K.", "at_300_k_w_per_m_k": 0.957, "along_x_y_and_z_at_300_k_w_per_m_k": [0.998, 0.893, 0.979], "by_temperature_w_per_m_k": {"100 K": 0.411, "150 K": 0.607, "200 K": 0.76, "250 K": 0.873, "300 K": 0.957, "400 K": 1.06, "500 K": 1.13, "600 K": 1.16}}, "dielectric_response": {"method": "Perturbation theory in r²SCAN+rVV10 by our DFT code, on a shifted 2×2×2 mesh, with the ions' part from the harmonic modes at Γ. One soft mode can dominate that part in a cell.", "known_error": "These weren't themselves checked against measurements. In 356 oxide cells both constants were a median 2% above those of a method in VASP, whose static constant erred by about 25% against measured oxides. That one was 1.6 to 1.8 times too high for five of nine films with much La or Zr, and only 0.4 to 0.6 of the four highest measured constants, those of Nb₂O₅, SrTa₂O₆, LaLuO₃ and a bismuth borate.", "electronic_dielectric_constant": 3.33, "static_dielectric_constant": 13.0, "mean_born_charges_e": {"Al": 2.9, "Hf": 4.68, "O": -2.07, "Si": 3.26, "Y": 3.81}}, "run_times": ["r²SCAN+rVV10 relaxation, perturbation theory with a field and Allen–Feldman sums in our DFT code (102 atoms): 464 s on 16 vCPUs (AMD EPYC)."]}